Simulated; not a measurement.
{"material": "WTeS on PtS₂", "family": "stacked monolayers of transition-metal dichalcogenides", "design": {"first": "PtS2", "second": "WTeS"}, "what": "The band offsets of one monolayer on another. The barrier for an electron is the second sheet's conduction edge less the first's, and for a hole the first's valence edge less the second's. Where a sheet's two faces are of different elements, the one named last faces the other sheet. A polar sheet's free structure may be given either way up. No sheet's stability was tested. Structures are Cartesian, in Å.", "method": "Each free sheet is relaxed in r²SCAN+rVV10 within its structure type, after a rough relaxation in PBEsol. Its band edges against the vacuum are HSE06's, with r²SCAN's shift by spin–orbit coupling. A slightly strained common cell, relaxed in r²SCAN+rVV10, adds the dipole that joining makes. It stands for a twisted or incommensurate stack, on which the spacing and binding depend. The sheets' mixing of states and screening of each other are left out, as are excitons, and an alloy is one ordered cell. All is in VASP, without spin polarisation.", "check_against_measurements": {"summary": "Five measured barriers for electrons, all between dichalcogenides of Mo, W or Pt, were missed by 0.07 eV on average, and the difference between two that share a sheet by 0.13 eV, against 0.29 for predicting no change. Three are differences of excitons' energies that neglect their binding, so are probably too small (Baranowski 2017, Catanzaro 2023, Zhao 2024), one is converted from a valence offset (Li 2021, with Goryca 2019's gaps), and the only one from tunnelling spectra was missed by 0.26 eV (Zhang 2025). No polar sheet, no sheet of Zr, Hf or Pd, and no gap or binding energy was checked.", "properties": {"barrier for electrons": {"bar": "missed, with only five measured junctions and four independent changes, where it asks for six of each (their error in a change was 0.13 eV, against 0.29 for predicting none)", "least_change_taken_as_resolved": "0.3 eV"}}, "failed": {"barrier for holes": "an error in a change of 1.12 eV, against a bar of 0.35 and 1.07 for predicting no change, mostly through three doubtful measurements among nine"}}, "caution": "Some of these results are doubtful; see the notes after them.", "first": {"name": "PtS2", "formula": "PtS2", "structure_type": "octahedra, like CdI₂", "edges_against_the_facing_vacuum_eV": {"r2SCAN": {"valence": -6.638, "conduction": -4.574}, "HSE06": {"valence": -7.033, "conduction": -4.344}, "HSE06_with_spin_orbit_shift": {"valence": -6.944, "conduction": -4.323}}, "edges_in_this_cell's_zone": ["0.49 Å⁻¹ from Γ", "0.46 Å⁻¹ from Γ"], "gap_eV": 2.621, "least_direct_gap_eV": 2.742, "vacuum_rise_from_far_to_facing_side_eV": -0.0, "before_relaxing": {"symbols": ["S", "Pt", "S"], "cell": [[3.4463, 0.0, 0.0], [-1.72315, 2.984583, 0.0], [0.0, 0.0, 16.719636]], "positions": [[-0.0, 1.989722, 7.0], [0.0, 0.0, 8.359818], [1.72315, 0.994861, 9.719636]]}, "relaxed": {"symbols": ["S", "Pt", "S"], "cell": [[3.526141, 0.0, 0.0], [-1.76307, 3.053728, 0.0], [0.0, 0.0, 16.491463]], "positions": [[-0.0, 2.035818, 7.0], [-0.0, 0.0, 8.245732], [1.76307, 1.017909, 9.491463]]}}, "second": {"name": "WTeS", "formula": "WTeS", "structure_type": "trigonal prisms, like MoS₂", "edges_against_the_facing_vacuum_eV": {"r2SCAN": {"valence": -5.868, "conduction": -4.512}, "HSE06": {"valence": -6.12, "conduction": -4.383}, "HSE06_with_spin_orbit_shift": {"valence": -6.078, "conduction": -4.428}}, "edges_in_this_cell's_zone": ["0.06 Å⁻¹ from Γ", "K"], "gap_eV": 1.649, "least_direct_gap_eV": 1.746, "vacuum_rise_from_far_to_facing_side_eV": 1.481, "before_relaxing": {"symbols": ["S", "W", "Te"], "cell": [[3.1702, 0.0, 0.0], [-1.5851, 2.745474, 0.0], [0.0, 0.0, 17.635568]], "positions": [[0.0, 1.830316, 7.0], [0.0, 0.0, 8.583144], [0.0, 1.830316, 10.635568]]}, "relaxed": {"symbols": ["S", "W", "Te"], "cell": [[3.349885, 0.0, 0.0], [-1.674943, 2.901086, 0.0], [0.0, 0.0, 17.371237]], "positions": [[-0.0, 1.934057, 7.0], [-0.0, 0.0, 8.476005], [-0.0, 1.934057, 10.371237]]}}, "alignment": "type I, with both carriers lowest in WTeS", "barriers_from_first_into_second_eV": {"electron": -0.105, "hole": -0.866}, "stack": {"principal_strains": [[-0.0056, -0.0056], [0.0057, 0.0057]], "spacing_A": 3.326, "rigid_binding_meV_per_A2": 16.19, "rise_of_second_sheet_by_the_dipole_eV": 0.001, "before_relaxing": {"symbols": ["S", "Pt", "S", "S", "Pt", "S", "S", "Pt", "S", "S", "Pt", "S", "S", "Pt", "S", "S", "Pt", "S", "S", "Pt", "S", "S", "Pt", "S", "S", "Pt", "S", "S", "Pt", "S", "S", "Pt", "S", "S", "Pt", "S", "S", "W", "Te", "S", "W", "Te", "S", "W", "Te", "S", "W", "Te", "S", "W", "Te", "S", "W", "Te", "S", "W", "Te", "S", "W", "Te", "S", "W", "Te", "S", "W", "Te", "S", "W", "Te", "S", "W", "Te", "S", "W", "Te"], "cell": [[12.146739, 0.0, 0.0], [-6.073368, 10.519386, 0.0], [0.0, 0.0, 23.2647]], "positions": [[4.048913, 7.012925, 7.0], [3.036685, 8.766155, 8.245732], [2.024457, 7.012925, 9.491463], [7.085598, 5.259694, 7.0], [6.07337, 7.012924, 8.245732], [5.061142, 5.259694, 9.491463], [-2.024456, 7.012925, 7.0], [-3.036684, 8.766155, 8.245732], [-4.048912, 7.012925, 9.491463], [1.012229, 5.259694, 7.0], [1e-06, 7.012924, 8.245732], [-1.012227, 5.259694, 9.491463], [4.048913, 3.506463, 7.0], [3.036685, 5.259693, 8.245732], [2.024457, 3.506463, 9.491463], [7.085598, 1.753232, 7.0], [6.07337, 3.506462, 8.245732], [5.061142, 1.753232, 9.491463], [10.122282, 1e-06, 7.0], [9.110054, 1.753231, 8.245732], [8.097826, 1e-06, 9.491463], [-2.024456, 3.506463, 7.0], [-3.036684, 5.259693, 8.245732], [8.097826, 3.506463, 9.491463], [1.012228, 1.753232, 7.0], [0.0, 3.506462, 8.245732], [-1.012228, 1.753232, 9.491463], [4.048913, 1e-06, 7.0], [3.036685, 1.753231, 8.245732], [2.024457, 1e-06, 9.491463], [1.012229, 8.766156, 7.0], [6.073369, 0.0, 8.245732], [-1.012227, 8.766156, 9.491463], [-5.06114, 8.766156, 7.0], [0.0, 0.0, 8.245732], [5.061142, 8.766156, 9.491463], [8.719281, 1.248912, 12.893463], [10.120827, 2.597551, 14.369468], [8.719281, 1.248912, 16.2647], [6.38337, 3.676462, 12.893463], [7.784916, 5.025101, 14.369468], [6.38337, 3.676462, 16.2647], [5.449005, 0.439728, 12.893463], [6.850552, 1.788367, 14.369468], [5.449005, 0.439728, 16.2647], [4.047459, 6.104013, 12.893463], [5.449005, 7.452652, 14.369468], [4.047459, 6.104013, 16.2647], [3.113094, 2.867279, 12.893463], [4.514641, 4.215918, 14.369468], [3.113094, 2.867279, 16.2647], [-3.894639, 10.149931, 12.893463], [3.580276, 0.979184, 14.369468], [-3.894639, 10.149931, 16.2647], [1.711547, 8.531564, 12.893463], [3.113094, 9.880203, 14.369468], [1.711547, 8.531564, 16.2647], [0.777183, 5.29483, 12.893463], [2.17873, 6.643468, 14.369468], [0.777183, 5.29483, 16.2647], [-0.157182, 2.058095, 12.893463], [1.244365, 3.406734, 14.369468], [-0.157182, 2.058095, 16.2647], [4.981823, 9.340747, 12.893463], [0.31, 0.17, 14.369468], [4.981823, 9.340747, 16.2647], [-1.558728, 7.72238, 12.893463], [-0.157182, 9.071019, 14.369468], [-1.558728, 7.72238, 16.2647], [9.653645, 4.485646, 12.893463], [-1.091546, 5.834285, 14.369468], [9.653645, 4.485646, 16.2647], [7.317734, 6.913197, 12.893463], [-3.427457, 8.261835, 14.369468], [7.317734, 6.913197, 16.2647]]}, "relaxed": {"symbols": ["S", "Pt", "S", "S", "Pt", "S", "S", "Pt", "S", "S", "Pt", "S", "S", "Pt", "S", "S", "Pt", "S", "S", "Pt", "S", "S", "Pt", "S", "S", "Pt", "S", "S", "Pt", "S", "S", "Pt", "S", "S", "Pt", "S", "S", "W", "Te", "S", "W", "Te", "S", "W", "Te", "S", "W", "Te", "S", "W", "Te", "S", "W", "Te", "S", "W", "Te", "S", "W", "Te", "S", "W", "Te", "S", "W", "Te", "S", "W", "Te", "S", "W", "Te", "S", "W", "Te"], "cell": [[12.146739, 0.0, 0.0], [-6.073368, 10.519386, 0.0], [0.0, 0.0, 23.195691]], "positions": [[4.049098, 7.012401, 7.0013], [3.035558, 8.765467, 8.257429], [2.025607, 7.010014, 9.516176], [7.086585, 5.258896, 7.000401], [6.073568, 7.012205, 8.256343], [5.0635, 5.256698, 9.514495], [-2.024333, 7.012578, 7.001368], [-3.035766, 8.765957, 8.256116], [-4.043472, 7.012539, 9.508761], [1.012503, 5.259688, 7.001795], [0.000316, 7.012588, 8.259042], [-1.012927, 5.260975, 9.516245], [4.04947, 3.507223, 7.000704], [3.036357, 5.260107, 8.25879], [2.021225, 3.508459, 9.514153], [7.085122, 1.75327, 7.0], [6.073538, 3.506683, 8.257081], [5.061098, 1.756106, 9.51491], [10.121578, -0.000172, 7.000787], [9.10955, 1.752987, 8.256812], [8.09583, -0.001674, 9.514507], [-2.025037, 3.506055, 7.000781], [-3.035682, 5.259179, 8.257573], [8.098062, 3.505907, 9.516246], [1.011834, 1.753286, 7.001153], [6.9e-05, 3.5072, 8.258061], [-1.017897, 1.751458, 9.510196], [4.049414, 0.000992, 7.000748], [3.036788, 1.754552, 8.256437], [2.02259, 0.003762, 9.50433], [1.011695, 8.766759, 7.001301], [6.07321, -1.3e-05, 8.257546], [-1.008947, 8.771286, 9.513189], [-5.061036, 8.766204, 7.001007], [-0.000525, 0.000218, 8.255603], [5.062068, 8.761541, 9.506304], [8.721035, 1.252423, 12.836475], [10.121426, 2.598124, 14.306597], [8.719203, 1.249061, 16.194299], [6.381818, 3.676946, 12.833949], [7.784393, 5.024704, 14.306621], [6.383784, 3.676545, 16.193886], [5.450265, 0.436595, 12.836683], [6.850721, 1.788389, 14.305784], [5.448816, 0.439707, 16.194529], [4.043971, 6.107586, 12.836696], [5.447717, 7.453017, 14.308876], [4.047874, 6.104025, 16.194703], [3.116191, 2.865372, 12.837902], [4.514984, 4.216516, 14.306153], [3.113267, 2.866792, 16.194587], [-3.892944, 10.146128, 12.848696], [3.583179, 0.97942, 14.308035], [-3.894918, 10.150394, 16.195691], [1.710603, 8.531341, 12.835153], [3.111624, 9.88177, 14.307791], [1.71139, 8.531615, 16.194172], [0.778642, 5.295599, 12.833688], [2.178379, 6.643471, 14.307265], [0.777111, 5.294375, 16.194473], [-0.151127, 2.05995, 12.842519], [1.246671, 3.406558, 14.307696], [-0.156947, 2.057509, 16.194939], [4.980656, 9.345283, 12.846193], [0.308851, 0.170297, 14.309659], [4.982016, 9.340752, 16.195565], [-1.561066, 7.717627, 12.838224], [-0.157952, 9.070331, 14.30656], [-1.559038, 7.722672, 16.194699], [-2.493002, 4.485512, 12.834549], [-1.091535, 5.833097, 14.307405], [-2.493508, 4.485321, 16.194316], [7.311778, 6.912638, 12.844326], [-3.428392, 8.260732, 14.309337], [7.317935, 6.913121, 16.195253]]}}, "notes_on_the_results": {"warnings": ["One barrier is too near zero for this method to settle the type of alignment."]}, "run_times": ["r²SCAN+rVV10 relaxation of a free sheet in VASP, on 9×9 k-points (3 atoms): 196 s on 16 vCPUs (Intel Xeon).", "r²SCAN and HSE06 bands of a free sheet in VASP, on 18×18 k-points, 2 runs (3 atoms): 285 to 421 s each on 16 vCPUs (AMD EPYC).", "r²SCAN bands of a free sheet with spin–orbit coupling in VASP, on 36×36 k-points, 2 runs (3 atoms): 313 to 406 s each on 16 vCPUs (AMD EPYC, Intel Xeon).", "r²SCAN+rVV10 relaxation of a free sheet in VASP, on 10×10 k-points (3 atoms): 247 s on 16 vCPUs (Intel Xeon).", "r²SCAN+rVV10 search for the stack's spacing in VASP, on 2×2 k-points (75 atoms): 1,430 s on 60 vCPUs (Intel Xeon).", "r²SCAN+rVV10 relaxation of the stack in VASP, on 2×2 k-points (75 atoms): 849 s on 60 vCPUs (Intel Xeon).", "r²SCAN+rVV10 energy and dipole of the stack in VASP, on 2×2 k-points (75 atoms): 491 s on 60 vCPUs (Intel Xeon).", "r²SCAN+rVV10 energy and dipole of the stack's lower sheet in VASP, on 2×2 k-points (36 atoms): 144 s on 60 vCPUs (Intel Xeon).", "r²SCAN+rVV10 energy and dipole of the stack's upper sheet in VASP, on 2×2 k-points (39 atoms): 246 s on 60 vCPUs (Intel Xeon)."]}